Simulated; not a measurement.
{"formula": "La6AgAl5", "space_group": "Cmmm", "property": "relaxed structure and formation energy", "method": {"name": "r²SCAN", "program": "dft", "known_error": "On alloys and other crystals with few anions or none in our tests, it missed measured formation enthalpies by 0.05 eV per atom and volumes by 1.5% on average. Its competing phases and elements may have used any of our builds. Put on one zero, their energies agreed within 0.13 meV per atom in nine of ten, but about one magnetic run in fifty ended in another state."}, "notes": ["A learned potential took the relaxation's first steps, and DFT finished it. No distortion of lower symmetry was looked for, except any that an order of spins or orbitals brings, so the crystal may be unstable against one.", "The hull is built from a list of measured and predicted phases of these elements, in the same method. Most of those were relaxed by a learned potential and then loosely by DFT, which in a few left the potential's cell as it was.", "In our tests the cohesive energies of 22 transition metals missed by 0.4 eV per atom on average, and a compound carries its elements' errors in proportion.", "The states at the Fermi level are averaged over about 0.1 eV.", "A label such as La1 counts that element's sites, in the structure's order.", "The formation energy is relative to double hcp La, fcc Ag and fcc Al.", "Our list of phases has no other structure of this formula, so none was compared."], "values": {"formation_energy_eV_per_atom": -0.346, "energy_above_hull_meV_per_atom": 87, "cohesive_energy_eV_per_atom": 4.05, "band_gap_eV": 0.0, "states_at_fermi_level_per_eV_per_atom": 0.83, "unenhanced_sommerfeld_coefficient_mJ_per_K2_per_mol_of_atoms": 1.96, "density_g_per_cm3": 5.32, "volume_Å3_per_atom": 27.97, "magnetic_order": "none", "dimensions_of_bonding": 3, "is_polar": false, "nearest_neighbours_Å": {"La–Al": 3.3, "La–Ag": 3.31}, "neighbours": {"La1": "6 Al at 3.31 Å, 2 Ag at 3.31 Å and 6 La (4 at 3.81, 1 at 3.83 and 1 at 3.85 Å)", "La2": "7 Al at 3.30 to 3.33 Å, 1 Ag at 3.31 Å and 6 La (2 at 3.81, 3 at 3.83 and 1 at 3.86 Å)", "Ag": "8 La at 3.31 Å [cube]", "Al1": "8 La (4 at 3.30 and 4 at 3.31 Å) [cube]", "Al2": "8 La (2 at 3.31, 4 at 3.32 and 2 at 3.33 Å)", "Al3": "8 La (6 at 3.31 and 2 at 3.32 Å)"}, "shortest_distances_of_other_pairs_Å": {"Al–Al": 3.81, "Ag–Al": 3.81}, "lowest_mixture_of_other_formulas": [{"formula": "LaAl", "space_group": "Cmcm", "share_of_atoms": 0.833, "formation_energy_eV_per_atom": -0.466, "structure_is_from": "the Materials Project"}, {"formula": "LaAg", "space_group": "Pnma", "share_of_atoms": 0.167, "formation_energy_eV_per_atom": -0.268, "structure_is_by_analogy": true}], "energy_above_that_mixture_meV_per_atom": 87}, "structure": {"cell": {"a": 5.392, "b": 16.193, "c": 7.687}, "sites": [["La", "4k", 0, 0, 0.2494], ["La", "8n", 0, 0.3341, 0.2511], ["Ag", "2b", 0.5, 0, 0], ["Al", "2c", 0.5, 0, 0.5], ["Al", "4i", 0, 0.1665, 0], ["Al", "4j", 0, 0.1663, 0.5]], "relaxed_in": "r²SCAN", "before_relaxation": {"source": "a guess, made by putting other elements into a known structure and scaling its cell", "space_group": "Cmmm", "cell": {"a": 5.382, "b": 16.156, "c": 7.552}, "sites": [["La", "4k", 0, 0, 0.2455], ["La", "8n", 0, 0.3355, 0.2461], ["Ag", "2b", 0.5, 0, 0], ["Al", "2c", 0.5, 0, 0.5], ["Al", "4i", 0, 0.1624, 0], ["Al", "4j", 0, 0.1673, 0.5]]}}, "notes_on_the_results": {"notes": ["No lower state came from starting with parallel or opposed spins."]}, "run_times": {"relaxation_and_ground_state": ["The learned potential PET-MAD, first guess at the structure, which DFT may not use (12 atoms): 14 s on 4 vCPUs (AMD EPYC).", "r²SCAN single point, 3 runs (12 atoms): from 12 s (120 k-points, light settings) to 20 s (24 k-points, spin-polarised) on 4 vCPUs (AMD EPYC), summing to 46 s.", "r²SCAN single point, 10 runs: from 8 s (12 atoms, 270 k-points) to 31 s (24 atoms, 80 k-points, spin-polarised, light settings) on 16 vCPUs (AMD EPYC), summing to 2.6 min.", "r²SCAN relaxation (12 atoms, 144 k-points, 5 steps): 14 s on 16 vCPUs (AMD EPYC).", "r²SCAN single point with band energies (12 atoms, 144 k-points, bands at 116 k-points): 19 s on 16 vCPUs (AMD EPYC).", "Together these used 55 vCPU-minutes."]}}